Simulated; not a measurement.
{"formula": "Ni2Co(PO4)2", "space_group": "P2_1", "property": "relaxed structure and formation energy", "method": {"name": "r²SCAN+U (U = 2.4 eV on Ni and 2.3 eV on Co)", "program": "dft", "known_error": "On oxides and halides with a U in our tests, it missed measured formation enthalpies by 0.03 eV per atom and volumes by 1% on average. Its competing phases and elements may have used any of our builds. Put on one zero, their energies agreed within 0.13 meV per atom in nine of ten, but about one magnetic run in fifty ended in another state."}, "notes": ["A learned potential took the relaxation's first steps, and DFT finished it. No distortion of lower symmetry was looked for, except any that an order of spins or orbitals brings, so the crystal may be unstable against one.", "The hull is built from a list of measured and predicted phases of these elements, in the same method. Most of those were relaxed by a learned potential and then loosely by DFT, which in a few left the potential's cell as it was.", "The energies of the metals with a U, and of O₂, F₂ and Cl₂, each have a shift that is fitted to measured formation enthalpies.", "A label such as Ni1 counts that element's sites, in the structure's order.", "The formation energy is relative to Ni's fitted energy, Co's fitted energy, black P (measured enthalpies usually start from red P or else from white P, which lies higher) and O₂'s fitted energy.", "Our list of phases has no other structure of this formula, so none was compared.", "The relaxed crystal is itself among the listed phases, one from the Materials Project.", "In our tests on oxides, the gap in r²SCAN with a U missed measured ones by 0.5 eV on average, and was about as often too wide as too narrow.", "r²SCAN+U can choose the wrong magnetic order, or give one to a crystal that really has none."], "caution": "Some of these results are doubtful; see the notes after them.", "structure": {"cell": {"a": 5.884, "b": 4.713, "c": 10.19, "beta": 91.17}, "sites": [["Ni", "2a", -0.0034, 0, 0.2529], ["Ni", "2a", 0.258, 0.5131, 0.4756], ["Co", "2a", 0.2622, 0.9804, 0.9765], ["P", "2a", 0.242, 0.4236, 0.1576], ["P", "2a", 0.25, 0.0773, 0.6531], ["O", "2a", 0.0356, 0.2327, 0.5869], ["O", "2a", 0.0282, 0.2678, 0.0934], ["O", "2a", 0.2244, 0.7464, 0.1515], ["O", "2a", 0.2325, 0.7542, 0.6466], ["O", "2a", 0.2449, 0.3067, 0.2987], ["O", "2a", 0.2476, 0.1913, 0.7945], ["O", "2a", 0.4374, 0.3105, 0.0747], ["O", "2a", 0.4475, 0.1977, 0.5745]], "relaxed_in": "r²SCAN+U (U = 2.4 eV on Ni and 2.3 eV on Co)", "before_relaxation": {"source": "a calculated one from the Materials Project", "space_group": "P2_1", "cell": {"a": 5.95, "b": 4.76, "c": 10.293, "beta": 90.72}, "sites": [["Ni", "2a", 0.0006, 0, 0.2508], ["Ni", "2a", 0.2587, 0.5119, 0.4745], ["Co", "2a", 0.2603, 0.9877, 0.9708], ["P", "2a", 0.2443, 0.4253, 0.1556], ["P", "2a", 0.2454, 0.0761, 0.6521], ["O", "2a", 0.0331, 0.2336, 0.587], ["O", "2a", 0.0326, 0.2699, 0.0893], ["O", "2a", 0.2287, 0.7474, 0.1486], ["O", "2a", 0.229, 0.7535, 0.6465], ["O", "2a", 0.2412, 0.3097, 0.2969], ["O", "2a", 0.2421, 0.1922, 0.7933], ["O", "2a", 0.4425, 0.3059, 0.0771], ["O", "2a", 0.4438, 0.1939, 0.5733]]}}, "values": {"formation_energy_eV_per_atom": -2.009, "energy_above_hull_meV_per_atom": 2, "band_gap_eV": 3.65, "gap_is_direct": false, "least_direct_gap_eV": 3.68, "density_g_per_cm3": 4.31, "volume_Å3_per_atom": 10.87, "magnetic_order": "antiferromagnetic", "kind_of_order_is_decided_in_this_method": true, "net_moment_μB_per_formula_unit": 0.0, "dimensions_of_bonding": 3, "is_polar": true, "nearest_neighbours_Å": {"P–O": 1.53, "Ni–O": 2.01, "Co–O": 2.02}, "neighbours": {"Ni1 and Ni2": "6 O at 2.01 to 2.19 Å [NiO₆ octahedron, angles 69 to 115°]", "Co": "6 O at 2.02 to 2.28 Å [CoO₆ octahedron, uneven bonds, angles 67 to 116°]", "P1 and P2": "4 O at 1.53 to 1.60 Å", "O1": "1 P at 1.60 Å and 3 Ni (1 at 2.07, 1 at 2.10 and 1 at 2.19 Å)", "O2": "1 P at 1.59 Å, 1 Ni at 2.07 Å and 2 Co at 2.09 and 2.28 Å", "O3 and O6": "1 P at 1.53 to 1.54 Å, 1 Ni at 2.09 Å and 1 Co at 2.10 to 2.11 Å", "O4, O5 and O8": "1 P at 1.53 to 1.54 Å and 2 Ni at 2.01 to 2.10 Å", "O7": "1 P at 1.54 Å and 2 Co at 2.02 and 2.11 Å"}, "shortest_distances_of_other_pairs_Å": {"Ni–Ni": 3.17, "Ni–Co": 3.25, "Co–Co": 3.68}, "lowest_mixture_of_other_formulas": [{"formula": "Ni3(PO4)2", "space_group": "P2_1/c", "share_of_atoms": 0.667, "formation_energy_eV_per_atom": -1.996, "structure_is_from": "the Materials Project"}, {"formula": "Co3(PO4)2", "space_group": "P2_1/c", "share_of_atoms": 0.333, "formation_energy_eV_per_atom": -2.041, "structure_is_from": "the Materials Project"}], "energy_above_that_mixture_meV_per_atom": 2}, "notes_on_the_results": {"notes": ["Through its 6 O, Ni1 shares edges with 1 Ni, 1 Co and 2 P, and corners with 2 Ni (Ni–O–Ni 117 to 122°), 2 Co and 2 P. Through its 6 O, Ni2 shares edges with 1 Ni and 1 P, and corners with 6 Ni (Ni–O–Ni 117 to 129°) and 4 P. Through its 6 O, Co shares edges with 1 Ni and 1 P, and corners with 2 Ni, 4 Co (Co–O–Co 126 to 127°) and 4 P. Through its 4 O, P1 shares edges with 1 Ni and 1 Co, and corners with 2 Ni and 3 Co. Through its 4 O, P2 shares edges with 2 Ni, and corners with 4 Ni and 1 Co.", "Occupations of the d shells' natural orbitals, out of 1 for each spin, with U = 2.3 eV on Co and 2.4 eV on Ni: Ni1, majority 1.00 × 5 and minority 1.00 × 2, 0.99, 0.15, 0.12; Ni2, majority 1.00 × 5 and minority 1.00 × 3, 0.12 × 2; Co, majority 1.00 × 3, 0.99 × 2 and minority 1.00, 0.99, 0.10, 0.09, 0.04.", "The electrons with a U may settle in several states, and this is the lowest that a search found in this cell.", "The band gap is indirect, from a point near k = (0.21, 0.24, −0.02) to the zone-boundary point k = (0, 0.5, 0). The least direct gap lies at a point near k = (0.13, 0.17, 0.05). Here k is in the reciprocal axes of the conventional cell."]}, "run_times": {"relaxation_and_ground_state": ["The learned potential PET-OMat, first guess at the structure, which DFT may not use (26 atoms): 11 s on 4 vCPUs (AMD EPYC).", "r²SCAN+U single point, 17 runs (spin-polarised): from 26 s (26 atoms, 24 k-points, light settings) to 86 s (26 atoms, 36 k-points) on 4 vCPUs, summing to 14 min.", "r²SCAN+U single point, 33 runs (spin-polarised): from 11 s (26 atoms, 36 k-points, light settings) to 2.1 min (26 atoms, 128 k-points) on 16 vCPUs, summing to 18 min.", "r²SCAN+U single point, 4 runs (light settings): from 3 s (26 atoms, 24 k-points) to 4 s (52 atoms, 18 k-points, spin-polarised) on one H100 GPU, summing to 15 s.", "r²SCAN+U search for the lowest filling of the orbitals (26 atoms, 12 k-points, spin-polarised, light settings): 35 s on one H100 GPU.", "r²SCAN+U search for the lowest filling of the orbitals (26 atoms, 12 k-points, spin-polarised, light settings): 74 s on 4 vCPUs (Intel Xeon 6975P-C).", "r²SCAN+U relaxation (26 atoms, 36 k-points, spin-polarised, 6 steps): 40 s on 16 vCPUs (AMD EPYC).", "r²SCAN+U single point with band energies, 3 runs (26 atoms, 128 k-points, spin-polarised): from 62 s (bands at 30 k-points) to 6.5 min (bands at 141 k-points) on 16 vCPUs, summing to 8.6 min.", "Together these used 8.3 vCPU-hours and 51 s of an H100."]}}